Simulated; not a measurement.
{"formula": "Zn4MnS5", "space_group": "Cm", "property": "surface energy and band edges", "of": {"face": "(1 1 -4)", "terminations": ["Zn4MnS5, with Zn4MnS5 at 1.92 Å beneath it as cut", "Zn4MnS5, with Zn4MnS5 at 1.92 Å beneath it as cut"]}, "method": {"name": "r²SCAN on a slab, with HSE06 for the band edges that are marked so", "program": "dft", "known_error": "Magnets with a gap are untested, and on ten faces of other crystals ionisation energies were on average 0.8 eV too low in r²SCAN and 0.4 eV off in HSE06, and up to 1.7 and 1.1 too low."}, "notes": ["The slab was started in the crystal's magnetic order, and no other was tried at the face.", "The moments are sizes, for each element's outermost atoms, however deep those lie. Each is within a sphere whose radius is about 0.4 of its atom's shortest bond, so a change in that bond at the face changes the value by that alone.", "The slab's two sides end in the same planes, but their atoms may lie differently, so its energy and stress are their means, and any pair of numbers has one for each.", "The slab's atoms weren't shaken in DFT, so any distortion that orders the orbitals at the face may have been missed. In our tests with a U on six faces whose ions have a choice of orbitals, shaking lowered two surface energies, by 12 and 23%.", "The slab is bare and stoichiometric. A learned potential (PET-OMat) chose its cut and starting positions, from which r²SCAN relaxed it, with its middle held. A reconstruction may have been missed.", "The remaining notes are on the crystal's structure and ground state.", "r²SCAN can choose the wrong magnetic order, or give one to a crystal that really has none."], "caution": "The crystal's structure or ground state is in some doubt; see the notes after the results.", "values": {"mean_surface_energy_J_per_m2": 0.57, "ionisation_energy_eV": [6.13, 6.08], "electron_affinity_eV": [3.56, 3.51], "ionisation_energy_hse06_eV": [6.69, 6.65], "electron_affinity_hse06_eV": [3.33, 3.29], "mean_tensile_surface_stress_averaged_over_directions_N_per_m": 0.2, "outer_atoms_move_out_from_slab_middle_A": [{"S": 0.12, "Zn": -0.45, "Mn": -0.35}, {"S": 0.12, "Zn": -0.45, "Mn": -0.36}], "moment_within_spheres_of_topmost_atoms_μB": [{"Mn": 4.15}, {"Mn": 4.13}], "their_moment_within_spheres_in_the_crystal_μB": [{"Mn": 4.14}, {"Mn": 4.14}]}, "structure": {"cell": {"a": 12.731, "b": 3.821, "c": 9.411, "beta": 119.36}, "sites": [["Zn", "2a", 0, 0, 0], ["Zn", "2a", 0.1998, 0, 0.7963], ["Zn", "2a", 0.403, 0, 0.606], ["Zn", "2a", 0.6042, 0, 0.4028], ["Mn", "2a", 0.8016, 0, 0.2006], ["S", "2a", 0.0068, 0, 0.2525], ["S", "2a", 0.1969, 0, 0.0427], ["S", "2a", 0.4002, 0, 0.8524], ["S", "2a", 0.6003, 0, 0.6488], ["S", "2a", 0.804, 0, 0.4582]], "relaxed_in": "r²SCAN", "starting_structure": "a guess, made by putting other elements into another crystal's structure, and relaxing or resizing it with learned potentials", "slab": {"atoms": 180, "thickness_A": 17.3, "surface_cell": {"a": 13.29, "b": 15.79, "gamma": 97.9}}}, "ground_state": {"method": "r²SCAN", "program": "dft", "energy_above_hull_meV_per_atom": 9, "magnetic_order": "antiferromagnetic"}, "notes_on_the_results": {"notes": ["The cut breaks 7.7 Zn–S (2.34 Å) and 1.9 Mn–S (2.39 to 2.41 Å) bonds per nm², for the two new faces together.", "The remaining notes are on the crystal's structure and ground state.", "Without a U, the gap in r²SCAN of a compound with moments on an open d shell can be several times too narrow."]}, "run_times": {"this_property": ["The learned potential PET-OMat, first guess at the structure, which DFT may not use (20 atoms): 8 s on 4 vCPUs (Intel Xeon).", "The learned potential PET-OMat, screening and relaxations of candidate slabs, 7 runs: from 9 s (at most 96 atoms) to 5.5 min (at most 96 atoms, 12 faces) on 16 vCPUs, summing to 10 min.", "r²SCAN relaxation in a fixed cell, 6 runs (spin-polarised, cell with vacuum): from 3.4 min (120 atoms, 2 k-points, 4 steps) to 13 min (180 atoms, 4 k-points, 4 steps) on 16 vCPUs (Intel Xeon), summing to 39 min.", "r²SCAN single point, 20 runs (spin-polarised): from 15 s (20 atoms, 52 k-points) to 55 min (60 atoms, 56 k-points, cell with vacuum) on 16 vCPUs, summing to 2.6 h.", "r²SCAN single point with band energies, 4 runs (spin-polarised): from 21 s (20 atoms, 24 k-points, bands at 1 k-point) to 33 min (180 atoms, 4 k-points, bands at 14 k-points, cell with vacuum) on 16 vCPUs (Intel Xeon), summing to 82 min.", "HSE06 single point with band energies (20 atoms, 24 k-points, bands at 1 k-point, spin-polarised): 83 s on 16 vCPUs (Intel Xeon).", "HSE06 single point, 3 runs (120 atoms, spin-polarised, cell with vacuum): from 3.6 min (1 k-point) to 11 min (2 k-points) on 16 vCPUs, summing to 22 min.", "Together these used 83 vCPU-hours.", "These runs were for 5 cuts of its faces together."]}}